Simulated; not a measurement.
{"formula": "La3CuO", "space_group": "Cmcm", "property": "relaxed structure and formation energy", "method": {"name": "r²SCAN", "program": "dft", "known_error": "On compounds other than oxides and halides in our tests, it missed measured formation enthalpies by 0.06 eV per atom and volumes by 1.6% on average. Its competing phases and elements may have used any of our builds. Put on one zero, their energies agreed within 0.13 meV per atom in nine of ten, but about one magnetic run in fifty ended in another state."}, "notes": ["A learned potential took the relaxation's first steps, and DFT finished it. No distortion of lower symmetry was looked for, except any that an order of spins or orbitals brings, so the crystal may be unstable against one.", "In our tests the cohesive energies of 22 transition metals missed by 0.4 eV per atom on average, and a compound carries its elements' errors in proportion.", "The states at the Fermi level are averaged over about 0.1 eV.", "A label such as La1 counts that element's sites, in the structure's order."], "caution": "Some of these results are doubtful; see the notes after them.", "values": {"formation_energy_eV_per_atom": -1.252, "energy_above_hull_meV_per_atom": null, "cohesive_energy_eV_per_atom": 4.96, "band_gap_eV": 0.0, "states_at_fermi_level_per_eV_per_atom": 0.64, "unenhanced_sommerfeld_coefficient_mJ_per_K2_per_mol_of_atoms": 1.5, "density_g_per_cm3": 6.75, "volume_Å3_per_atom": 24.41, "magnetic_order": "antiferromagnetic", "kind_of_order_is_decided_in_this_method": true, "net_moment_μB_per_formula_unit": 0.0, "dimensions_of_bonding": 3, "is_polar": false, "nearest_neighbours_Å": {"La–O": 2.59, "La–Cu": 3.05}, "neighbours": {"La1": "2 O at 2.63 Å (143° apart), 2 Cu at 3.05 Å and 10 La (4 at 3.66, 4 at 3.73 and 2 at 3.85 Å)", "La2": "2 O at 2.59 Å (96° apart), 3 Cu (2 at 3.09 and 1 at 3.48 Å) and 10 La at 3.48 to 3.85 Å", "Cu": "8 La (2 at 3.05, 4 at 3.09 and 2 at 3.48 Å)", "O": "6 La (4 at 2.59 and 2 at 2.63 Å) [OLa₆ octahedron, angles 84 to 96°]"}, "shortest_distances_of_other_pairs_Å": {"Cu–Cu": 3.85}, "lowest_mixture_of_other_formulas": null, "energy_above_that_mixture_meV_per_atom": null}, "structure": {"cell": {"a": 3.845, "b": 12.719, "c": 9.983}, "sites": [["La", "4c", 0, 0.0662, 0.25], ["La", "8f", 0, 0.3716, 0.0607], ["Cu", "4c", 0, 0.7527, 0.25], ["O", "4a", 0, 0, 0]], "relaxed_in": "r²SCAN", "before_relaxation": {"source": "a calculated one from the Alexandria database", "space_group": "Cmcm", "cell": {"a": 3.846, "b": 12.675, "c": 9.999}, "sites": [["La", "4c", 0, 0.0653, 0.25], ["La", "8f", 0, 0.3722, 0.0613], ["Cu", "4c", 0, 0.7516, 0.25], ["O", "4a", 0, 0, 0]]}}, "notes_on_the_results": {"notes": ["The hull is built from a list of measured and predicted phases of these elements, in the same method. Most of those were relaxed by a learned potential and then loosely by DFT, which in a few left the potential's cell as it was. Unlike the crystal, the competing phases and elements weren't searched for opposed orders of spins that no one atom holds, which could lower some of them.", "The formation energy is relative to double hcp La, fcc Cu and O₂ molecules. The magnetic state that is counted for La may not be the lowest in this method, and a lower one would raise the formation energy.", "Another structure of this formula, one built by analogy with a form of La₃AuO, in space group Pnma, lies 33 meV per atom below the crystal. That structure has a formation energy of −1.285 eV per atom and 24.5 Å³ per atom, and is listed with 20 atoms in its primitive cell. On its own mesh of k-points, that structure's gap is zero in r²SCAN.", "Each spin is spread over several atoms or lies between them. The spin density's absolute value adds up to 1.34 μB per formula unit, and the moments within atomic spheres, without their signs, to 0.17. The state that counts as parallel spins has a net moment of 0.61 μB per formula unit, though part of that state's own spin density is opposed, so that its absolute value adds up to 0.98. DFT often gives a metal weak moments that the real one lacks, so this one's may not be real.", "In its magnetic order, a distortion strains the crystal by up to 0.7% and shifts atoms by up to 0.04 Å, which is averaged out in the structure that is given."]}, "run_times": {"relaxation_and_ground_state": ["The learned potential PET-MAD, first guess at the structure, which DFT may not use (10 atoms): 11 s on 4 vCPUs (AMD EPYC).", "r²SCAN single point, 28 runs: from 10 s (10 atoms, 144 k-points, light settings) to 15 min (20 atoms, 48 k-points, spin-polarised, light settings) on 4 vCPUs, summing to 1.7 h.", "r²SCAN single point (20 atoms, 216 k-points, spin-polarised): 7.0 min on 16 vCPUs (Intel Xeon).", "r²SCAN relaxation, 4 runs (spin-polarised): from 32 s (10 atoms, 160 k-points, 6 steps) to 3.6 min (20 atoms, 216 k-points, 3 steps) on 16 vCPUs, summing to 8.4 min.", "r²SCAN relaxation (10 atoms, 160 k-points, 6 steps): 28 s on 4 vCPUs (AMD EPYC 9R45).", "r²SCAN single point (10 atoms, 432 k-points, spin-polarised): 23 min on 4 vCPUs (Intel Xeon).", "r²SCAN single point with band energies (20 atoms, 216 k-points, bands at 143 k-points, spin-polarised): 3.0 min on 16 vCPUs (Intel Xeon).", "Together these used 13 vCPU-hours."]}}